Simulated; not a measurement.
{"formula": "HfNF", "space_group": "Pmmn", "property": "refractive index and optical absorption", "method": {"name": "r²SCAN+rVV10 by independent particles, moved to HSE06's gap, without excitons, local fields, phonons or spin–orbit coupling", "program": "dft", "known_error": "In our tests on 54 crystals with direct gaps over 1.2 eV, it missed the refractive index measured below the gap by 3% on average, while Abbe numbers were about a quarter too high, and absorption near the edge was often only half the measured."}, "notes": ["The onsets share the error of HSE06's gap. In our tests on 150 semiconductors to which it gave 1 to 4 eV, HSE06 missed the measured gap by 0.3 eV on average, and was up to about 1 eV too narrow in ionic ones.", "The remaining notes are on the crystal's structure and ground state.", "The gap in r²SCAN+rVV10 is typically 20 to 30% too narrow, by our tests."], "structure": {"origin_choice": 2, "cell": {"a": 3.335, "b": 4.088, "c": 5.667}, "sites": [["Hf", "2a", 0.25, 0.25, 0.1631], ["N", "2b", 0.25, 0.75, 0.0693], ["F", "2b", 0.25, 0.75, 0.588]], "relaxed_in": "r²SCAN+rVV10", "starting_structure": "a calculated one from the Alexandria database"}, "values": {"refractive_index_at_long_wavelengths": 2.23, "electronic_permittivity": 4.99, "refractive_index_at_589_nm": 2.32, "refractive_index_at_589_nm_by_polarisation": {"along a": 2.34, "along b": 2.56, "along c": 2.01}, "birefringence_at_long_wavelengths": 0.471, "birefringence_at_589_nm": 0.547, "abbe_number": 20, "onset_of_direct_absorption_at_1_per_μm_eV": 3.47, "onset_above_band_gap_eV": 0.0, "onset_of_direct_absorption_at_10_per_μm_eV": 4.48, "direct_absorption_at_589_nm_per_μm": 0, "efficiency_of_an_ideal_solar_cell_0.5_μm_thick_by_direct_absorption_percent": 1.4}, "ground_state": {"method": "r²SCAN+rVV10", "program": "dft", "energy_above_hull_meV_per_atom": 85, "magnetic_order": "none"}, "notes_on_the_results": {"notes": ["Every transition is moved up by 0.78 eV, which makes the least direct gap 3.47 eV, as in HSE06. That is also its band gap.", "The transition across r²SCAN+rVV10's least direct gap, at Γ, is allowed: its Kane energy 2|p|²/m is 1.88 eV, as a mean over polarisations (5.6 along a, 0.00 along b and 0.00 along c).", "Some polarisation reaches 1 per μm at 3.47 eV, and at 5.00 eV all of them do, a spread of 1.53 eV. By axis, it is first reached at 3.47 eV along a, 3.80 eV along b and 5.00 eV along c.", "Up to 10 eV, the mean ε₂, smoothed by 0.1 eV, has peaks of 6.9 at 6.2 eV and 4.1 at 8.6 eV.", "The remaining notes are on the crystal's structure and ground state.", "The crystal lies 85 meV per atom above another structure of this formula, one built by analogy with a form of ZrNF, in space group P2_1/c."]}, "run_times": {"this_property": ["HSE06 single point with band energies (6 atoms, 120 k-points, bands at 3 k-points): 31 s on 16 vCPUs (Intel Xeon).", "r²SCAN+rVV10 single point with independent-particle optics (6 atoms, 224 k-points, 112-point k-mesh for the optics, 66 bands, k·p interpolation between the k-points): 50 s on 4 vCPUs (Intel Xeon).", "r²SCAN+rVV10 single point with independent-particle optics (6 atoms, 224 k-points, 1 k-point for the optics, 20 empty bands): 20 s on 4 vCPUs (Intel Xeon).", "Together these used 13 vCPU-minutes."]}}